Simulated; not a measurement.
{"formula": "BaPt2S3", "space_group": "P4_12_12", "property": "self-trapping of a carrier as a small polaron", "of": {"carrier": "hole"}, "method": {"name": "r²SCAN supercell at one k-point, searched from several distortions in PBEsol, with the carrier's self-interaction avoided by taking its energy from an orbital of the distorted, neutral cell and its forces from a run with a twentieth of it", "program": "VASP 6.6.1, with our DFT code for the permittivities", "known_error": "In 34 cases in oxides and halides, of which only three were free holes, it agreed with measurement on whether a carrier traps itself."}, "notes": ["A starting distortion around a single atom was calculated for Pt and S, and for no other element. Much of the valence-band top lies on Pt.", "The values leave out spin–orbit coupling.", "The remaining notes are on the crystal's structure and ground state.", "The gap in r²SCAN is typically 20 to 30% too narrow, by our tests."], "caution": "Some of these results are doubtful; see the notes after them.", "values": {"trapping_energy_eV": 0.0}, "structure": {"cell": {"a": 6.815, "c": 12.387}, "sites": [["Ba", "4a", 0.1768, 0.1768, 0], ["Pt", "8b", 0.0062, 0.25, 0.3749], ["S", "4a", 0.7444, 0.7444, 0], ["S", "8b", 0.165, 0.256, 0.7461]], "relaxed_in": "r²SCAN", "starting_structure": "a measured one from the Crystallography Open Database"}, "ground_state": {"method": "r²SCAN", "program": "our DFT code", "energy_above_hull_meV_per_atom": 0, "magnetic_order": "none"}, "notes_on_the_results": {"notes": ["The supercell has 48 atoms, and its images lie 9.6 Å apart. In that cell, at one mean-value k-point, away from Γ, VASP relaxed six starting distortions with PBEsol, in which none bound the hole, and then the likeliest of them with r²SCAN. In r²SCAN, at that k-point, the undistorted cell's highest filled orbital is 57% on Pt and 39% on S, counting only what lies within spheres about the atoms.", "No self-trapped hole was found. From the likeliest starting structure it spread too far to count as localised in both functionals, even when the forces that it exerts on the atoms were artificially increased. So the trapping energy is given as 0. A large polaron, wider than the cell, isn't ruled out.", "Another form of this crystal is 4 meV per atom lower, so this one may be unstable to a distortion that this supercell can't hold."]}, "run_times": {"this_property": ["Our DFT code, r²SCAN single point (24 atoms, 16 k-points): 16 s on 4 vCPUs (AMD EPYC).", "Our DFT code, r²SCAN DFPT Γ-point phonons, permittivity and Born charges with their ground state (24 atoms, 36 k-points, further k-points of its own for the field's response): 3.7 min on 16 vCPUs (AMD EPYC).", "pydefect, finite-size charge corrections: 4 s on 4 vCPUs (AMD EPYC)."]}}